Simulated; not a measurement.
{"formula": "Ti2Co3Si2", "space_group": "R3m", "property": "optical response and colour of a metal", "method": {"name": "r²SCAN", "program": "dft", "known_error": "In our tests on 21 metals, its reflectance near 633 nm missed the measured one by 4 percentage points in the median, but by 19 to 28 in copper, TiN and AuAl₂, and in an earlier test by 38 in VN."}, "notes": ["The spectrum is that of independent particles, without local fields or spin–orbit coupling. The free electrons' damping isn't calculated, but taken as 0.1 eV. The transitions between bands are smeared by 0.1 eV, and their lifetimes, which would smooth peaks and dips, are left out.", "A reflectance is a flat surface's at normal incidence, and the colour is that of its mirror reflection in daylight. They and ε are means over polarisations. The film is free-standing and has that mean ε, and the sunlight is AM1.5G. The sphere is far smaller than the wavelength, and a value for a range is a mean over photon energy.", "These are the figures of the magnetic order that is given, and can change much with that order. The plasma energy and colour can be far off if the moments are false.", "The lowest plasmon is taken as the first energy at which ε₁ rises through zero with an ε₂ under 2, or under 5 if that zero is sharp. The strongest peak of energy loss can lie far higher. Over 8 eV ε₁ often grazes zero, so the plasmon can be many eV wide, and another zero could have counted. Its energy hasn't been tested against measurement.", "The remaining notes are on the crystal's structure and ground state.", "r²SCAN puts the magnetic metals Cr, Fe and Co too low in energy beside many of their compounds, so one that has been made can seem unstable, most of all where that element is among its competing phases.", "r²SCAN can give a metal moments that are too large, or that the real one lacks, and can choose the wrong order."], "caution": "The crystal's structure or ground state is in some doubt; see the notes after the results.", "values": {"unscreened_plasma_energy_of_free_electrons_eV": 1.59, "polarisation_of_plasmon_and_onset": "none, as they are those of the mean ε", "lowest_plasmon_eV": 18.59, "interband_onset_eV": null, "reflectance_percent": {"450 nm": 54, "550 nm": 51, "633 nm": 49, "650 nm": 50}, "permittivity_at_633_nm": {"ε1": 20, "ε2": 19}, "interband_ε2": {"0.5 eV": 2.8, "0.75 eV": 7.0, "1 eV": 18, "1.25 eV": 13, "1.5 eV": 11, "2 eV": 20, "3 eV": 24, "5 eV": 11}, "colour_CIELAB": {"L*": 77, "a*": 1, "b*": -3, "C*": 3}, "sunlight_absorbed_by_an_opaque_piece_percent": 51, "daylight_through_a_10_nm_film_percent": 18, "width_of_hyperbolic_range_eV": 0.0, "absorption_of_a_small_sphere_in_water_um2_per_um3": {"400 to 700 nm": 7.1, "700 to 1350 nm": 2.2}, "mean_interband_ε2_from_800_to_2500_nm": 11}, "structure": {"cell": {"a": 3.96, "c": 19.391}, "sites": [["Ti", "3a", 0, 0, 0], ["Ti", "3a", 0, 0, 0.488], ["Co", "3a", 0, 0, 0.1216], ["Co", "3a", 0, 0, 0.6166], ["Co", "3a", 0, 0, 0.8717], ["Si", "3a", 0, 0, 0.2473], ["Si", "3a", 0, 0, 0.7425]], "relaxed_in": "r²SCAN", "starting_structure": "a guess, made by putting other elements into another crystal's structure, and relaxing or resizing it with learned potentials"}, "ground_state": {"method": "r²SCAN", "program": "dft", "energy_above_hull_meV_per_atom": 48, "magnetic_order": "ferromagnetic", "kind_of_order_is_decided_in_this_method": false}, "notes_on_the_results": {"notes": ["The mean ε₁ first rises through zero at 0.39 eV, but with an ε₂ of 14 that is too damped to count as a plasmon. The lowest zero that is sharp, or has little loss, is the plasmon at 18.59 eV.", "Up to 8 eV, the mean ε₂ of the transitions between bands has local peaks of 18 at 1.0 eV and 28 at 2.7 eV. It is already over 1 at 0.3 eV, the lowest energy that is looked at, so no onset is given. A clear window, in which it stays under 1 just above the plasmon, is looked for only where the plasmon lies under 5 eV.", "The absorption of a small sphere of it in water has no strong, clear peak between 0.5 and 5 eV, but rises to 49 μm² per μm³ by 5 eV. The sphere's plasmon needs ε₁ near −3.5 and a small ε₂.", "From 3.69 eV to 3.94 eV, ε₁ is negative for one polarisation and positive for another, and that is the widest of several such stretches. But to count as hyperbolic it has to be larger in size than ε₂ in both, and no such range is 0.05 eV wide. Within that stretch it comes nearest at 3.88 eV, where ε is −0.69 + 19i across c and 0.71 + 19i along c.", "The remaining notes are on the crystal's structure and ground state.", "The magnetic order is undecided, since the lowest states are too close to rank with confidence."]}, "run_times": {"this_property": ["r²SCAN single point with independent-particle optics (7 atoms, 1,600 k-points, 97 bands, k·p interpolation between the k-points, spin-polarised): 66 s on 16 vCPUs (AMD EPYC)."]}}